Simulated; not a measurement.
{"formula": "Ag2CdSnSe2S2", "space_group": "Fmm2", "property": "point defect", "of": {"defect": "F on S's site"}, "method": {"name": "HSE06 supercell at one k-point, with the atoms held where r²SCAN+rVV10 left them after a search in PBEsol, and corrected for its size", "program": "VASP 6.6.1, with our DFT code for the band gap and the permittivities, and pydefect 0.10.1 for the correction"}, "notes": ["Charges from +1 to −1 were calculated, in a supercell of 48 atoms whose images lie 11.1 Å apart. There, at one mean-value k-point, away from Γ, VASP relaxed eleven defect structures with PBEsol, and then, with r²SCAN+rVV10, the best at each charge that the defect held. A relaxation stops, often at its first step in the second functional, once it is predicted to gain under 4 meV more in the first or 8 meV in the second, and that gain is counted. One that runs out of steps may have up to 50 meV left. The size correction (after Kumagai and Oba) uses a static permittivity of 9.5 to 10.8 by axis, from our DFT code's perturbation theory with r²SCAN. That functional gives this crystal a direct gap of only 0.35 eV, so the permittivity is a rough one, from a coarse k-mesh that avoids the points of high symmetry.", "VASP then ran HSE06 on three of the defect's structures and on the perfect cell, with the atoms held. Those are the states that were stable in r²SCAN or might become so, and the hybrid hasn't tested any other charge. The valence-band top is the perfect cell's highest level, moved by r²SCAN's step from its k-point to the true top, and the gap of 0.9 eV is HSE06's by our DFT code. These values leave out spin–orbit coupling, which hardly changes the ground state's gap.", "Only the nearest neighbours are listed, so longer bonds may be left out.", "A shallow level's depth isn't the hybrid's own, since the model takes its mass and permittivity from the study in r²SCAN.", "The remaining notes are on the crystal's structure and ground state.", "r²SCAN+rVV10 puts Cu's and Ag's filled d levels too high, so such a compound's gap is typically 0.6 to 1.1 eV too narrow, and can close."], "values": {"host_band_gap_eV": 0.91, "stable_charges": [1, 0], "transition_levels": [{"charges": "+1/0", "above_valence_band_eV": 0.89, "below_conduction_band_eV": 0.01, "kind": "shallow donor"}]}, "structure": {"cell": {"a": 8.147, "b": 8.372, "c": 12.096}, "sites": [["Ag", "8b", 0.25, 0.25, 0], ["Cd", "4a", 0, 0, 0.2307], ["Sn", "4a", 0, 0, 0.7364], ["Se", "8c", 0, 0.2445, 0.8604], ["S", "8d", 0.2376, 0, 0.6143]], "relaxed_in": "r²SCAN+rVV10", "starting_structure": "a calculated one from the Open Quantum Materials Database"}, "ground_state": {"method": "r²SCAN+rVV10", "program": "our DFT code", "energy_above_hull_meV_per_atom": 24, "magnetic_order": "none"}, "notes_on_the_results": {"notes": ["As the Fermi level rises through the gap, the defect's charge goes from +1 to 0. (+1/0) is shallow: no deeper state of its electron was found, and a hydrogen-like model with a calculated band mass of 0.11 free-electron masses binds it by roughly 0.015 eV. No negative state was found to be stable in the gap (though the crossing (+1/−1) lies only 0.01 eV inside the conduction band).", "Counting from the valence-band top, the study from r²SCAN+rVV10's energies, in the same gap, has (+1/−1) at 0.70 eV.", "At a charge of +1, it has 1 Sn at 2.04 Å and 1 Cd at 2.47 Å, where S had 1 Sn at 2.43 Å, 2 Ag at 2.51 Å and 1 Cd at 2.56 Å (of which 2 Ag are now 3.37 to 3.42 Å away), and lies 0.6 Å off the site."], "on_the_method": {"known_error": "Twenty donors' levels were 0.13 eV from measured ones on average, but the eight deeper than 0.1 eV were 0.3 off and the worst 1.2."}}, "run_times": {"this_property": ["Our DFT code, r²SCAN single point, 2 runs (8 atoms): 11 s (45 k-points) and 28 s (180 k-points) on 4 vCPUs (AMD EPYC).", "Our DFT code, r²SCAN single point with band energies, 3 runs (8 atoms, 128 k-points): from 12 s (bands at 4 k-points) to 45 s (bands at 110 k-points) on 4 vCPUs (AMD EPYC), summing to 77 s.", "Our DFT code, HSE06 single point with band energies (8 atoms, 75 k-points, bands at 1 k-point): 93 s on 16 vCPUs (AMD EPYC).", "Our DFT code, HSE06 single point (8 atoms, 75 k-points): 62 s on 16 vCPUs (AMD EPYC).", "Our DFT code, r²SCAN single point with band energies (8 atoms, 5×5×5 k-mesh, bands at 4 k-points): 15 s on 4 vCPUs (AMD EPYC).", "Our DFT code, r²SCAN DFPT permittivity and Born charges with their ground state (8 atoms, 45 k-points): 8.3 min on 4 vCPUs (AMD EPYC).", "Our DFT code, r²SCAN DFPT Γ-point phonons with their ground state (8 atoms, 45 k-points): 12 min on 16 vCPUs (AMD EPYC).", "pydefect, finite-size charge corrections, 13 runs: 2 to 3 s each on 4 vCPUs (AMD EPYC), summing to 28 s.", "Its runs, timed or not, include those on the perfect crystal, and the semilocal search for the defect's structures."]}}